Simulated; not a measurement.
{"formula": "Ta5AuS", "space_group": "F-43m", "property": "Bader charges", "method": {"name": "r²SCAN, with Bader's analysis of the density", "program": "our DFT code", "known_error": "In our tests on over 100 crystals, our DFT code's and VASP's mean charges of an element differed by 0.01 e in the median, and by about 0.3 e at most, in perchlorates, where our DFT code's match a calculation with all the electrons."}, "notes": ["Sites are numbered by element in the order of the structure's list, and are given only where an element's atoms differ by 0.05 e or more.", "A Bader charge is not an oxidation state: in a salt it's usually smaller, and in an alloy it also counts how the atoms share the space.", "Our own script averages the atoms' charges, and gives any maximum of the density on a bond between two like atoms of a non-metal or metalloid to those atoms.", "Electrons between the atoms, as in an electride, count as an atom's unless the density has a maximum there.", "The values leave out spin–orbit coupling."], "values": {"mean_charges_e": {"Ta": 0.61, "Au": -1.54, "S": -1.53}, "charges_of_unlike_sites_e": {"Ta1": 0.25, "Ta2": 0.7, "Ta3": 0.59, "Ta4": 0.82}, "mean_basin_volumes_Å3": {"Ta": 16.5, "Au": 22.8, "S": 18.4}}, "structure": {"cell": {"a": 12.551}, "sites": [["Ta", "16e", 0.0818, 0.0818, 0.0818], ["Ta", "16e", 0.8676, 0.8676, 0.8676], ["Ta", "24f", 0.2768, 0, 0], ["Ta", "24g", 0.0515, 0.25, 0.25], ["Au", "16e", 0.6495, 0.6495, 0.6495], ["S", "16e", 0.3808, 0.3808, 0.3808]], "relaxed_in": "r²SCAN", "starting_structure": "a calculated one from the Materials Project"}, "ground_state": {"method": "r²SCAN", "program": "our DFT code", "energy_above_hull_meV_per_atom": 0, "magnetic_order": "none"}, "run_times": {"this_property": ["Our DFT code, r²SCAN single point with Bader charges (28 atoms, 6×6×6 k-mesh): 45 s on 16 vCPUs (AMD EPYC)."]}}